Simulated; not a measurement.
{"series": "Capture at the (-1/-2) level of defects on a site of La in hexagonal La₂O₃", "what_changes": "the atom that is put in", "about": "These values are gathered from the members' own records, and the series may have further members that aren't given here. A pair of members is compared in the methods that have both. The methods disagree on it if two put it in opposite orders, each by more than any stated margin, and it's otherwise too close to tell if one is within that margin. Signs are counted likewise. A percentage is null where the mean size is within the margin. Agreement between methods doesn't show that they're right.", "quantities": [{"quantity": "the level above the valence band, in eV", "methods_and_checks": ["DFT, in supercells of 120 to 224 sites, with the screened hybrid HSE06, r²SCAN with 1/ε∞ of exact exchange (DD-r²SCAN), the middle-range hybrid HISS and plain r²SCAN. Each has its own band edges and its own curves, along the line between the two charges' minima. A small v is a vacancy. HSE06's levels passed their lab check, missing 55 measured ones, mostly in Si, Ge and GaN, by 0.13 eV on average (10% of the gap), while HISS's and r²SCAN's failed it. HSE06's differences within a host missed by 0.14 eV, nearly their own mean size, its only three in oxides were about 0.4 eV too shallow, and no gate oxide or silicon nitride was checked."], "members": [{"member": "v_La", "note": "-2 is never the stable charge. Its own record has further notes.", "HSE06": 2.13, "DD-r²SCAN": 2.42, "HISS": 2.72, "r²SCAN": 1.14}, {"member": "C_La", "note": "-1 is never the stable charge. -2 is never the stable charge. Its own record has further notes. In C_La(-1), C has left its site. In C_La(-2), C has left its site."}, {"member": "Ti_La", "note": "Its own record has further notes.", "DD-r²SCAN": 5.29, "HISS": 5.38, "r²SCAN": 4.1}, {"member": "Fe_La", "note": "Its own record has further notes. In Fe_La(-2), Fe has left its site.", "HSE06": 4.41, "DD-r²SCAN": 5.05, "HISS": 5.15, "r²SCAN": 3.56}, {"member": "Cu_La", "note": "Its own record has further notes. In Cu_La(-1), Cu has left its site. In Cu_La(-2), Cu has left its site.", "HSE06": 2.48, "DD-r²SCAN": 3.16, "HISS": 2.99}, {"member": "Zn_La", "note": "-2 is never the stable charge. Its own record has further notes.", "HSE06": 4.89, "DD-r²SCAN": 5.45, "HISS": 5.62, "r²SCAN": 4.18}, {"member": "Ge_La", "note": "-2 is never the stable charge. Its own record has further notes.", "HSE06": 4.78, "DD-r²SCAN": 5.29, "HISS": 5.45, "r²SCAN": 4.08}, {"member": "Sn_La", "note": "-2 is never the stable charge. Its own record has further notes. It's outside the gap in r²SCAN.", "HSE06": 4.9, "DD-r²SCAN": 5.47, "HISS": 5.63, "r²SCAN": 4.25}, {"member": "Bi_La", "note": "-1 is never the stable charge. Its own record has further notes. Its -2 is a form that was reached from a neighbouring charge, 0.27 eV (5% of the gap) under the search's, and other members may have such a form uncounted. The search for starts, in HSE06 or r²SCAN, met a state well under its own lowest Bi_La(-2), at this charge or another, in which the host had rearranged further or another defect had formed. That state wasn't taken as a start.", "HSE06": 3.69, "DD-r²SCAN": 4.21, "HISS": 4.25, "r²SCAN": 3.1}]}, {"quantity": "the mean of the two charges' relaxation energies, in eV", "methods_and_checks": ["DFT, in supercells of 120 to 224 sites, with the screened hybrid HSE06, r²SCAN with 1/ε∞ of exact exchange (DD-r²SCAN), the middle-range hybrid HISS and plain r²SCAN. Each has its own band edges and its own curves, along the line between the two charges' minima. A small v is a vacancy. These missed their lab check: 20 in HSE06, mostly in GaN, were too large by 0.17 eV on average (53% of their mean), as an offset and not a factor, though changes within a host were good to 28%."], "members": [{"member": "v_La", "note": "-2 is never the stable charge. Its own record has further notes. In r²SCAN the relaxation energy of v_La(-1) is from a calculated point that the curves leave out, where the carrier has partly spread.", "HSE06": 3.01, "DD-r²SCAN": 3.16, "HISS": 3.4}, {"member": "C_La", "note": "-1 is never the stable charge. -2 is never the stable charge. Its own record has further notes. In C_La(-1), C has left its site. In C_La(-2), C has left its site. HSE06's, HISS's and r²SCAN's rest on an extended curve."}, {"member": "Ti_La", "note": "Its own record has further notes. r²SCAN's rests on an extended curve.", "HSE06": 1.0, "DD-r²SCAN": 1.04, "HISS": 1.04, "r²SCAN": 0.83}, {"member": "Fe_La", "note": "Its own record has further notes. In Fe_La(-2), Fe has left its site. HSE06's, DD-r²SCAN's and r²SCAN's rest on an extended curve.", "DD-r²SCAN": 1.67, "HISS": 1.64, "r²SCAN": 1.42}, {"member": "Cu_La", "note": "Its own record has further notes. In Cu_La(-1), Cu has left its site. In Cu_La(-2), Cu has left its site.", "HSE06": 1.86, "DD-r²SCAN": 1.93, "HISS": 2.0, "r²SCAN": 1.63}, {"member": "Zn_La", "note": "-2 is never the stable charge. Its own record has further notes. HSE06's, DD-r²SCAN's, HISS's and r²SCAN's rest on an extended curve."}, {"member": "Ge_La", "note": "-2 is never the stable charge. Its own record has further notes. HSE06's, DD-r²SCAN's, HISS's and r²SCAN's rest on an extended curve.", "HSE06": 1.99}, {"member": "Sn_La", "note": "-2 is never the stable charge. Its own record has further notes. HSE06's, DD-r²SCAN's, HISS's and r²SCAN's rest on an extended curve.", "HSE06": 1.62, "DD-r²SCAN": 1.79, "HISS": 1.79}, {"member": "Bi_La", "note": "-1 is never the stable charge. Its own record has further notes. Its -2 is a form that was reached from a neighbouring charge, 0.27 eV (5% of the gap) under the search's, and other members may have such a form uncounted.", "HSE06": 1.16, "DD-r²SCAN": 1.21, "HISS": 1.25, "r²SCAN": 1.1}]}, {"quantity": "the classical barrier to capturing an electron, in eV, where the level is in the gap and the curves give one under 2.5", "methods_and_checks": ["DFT, in supercells of 120 to 224 sites, with the screened hybrid HSE06, r²SCAN with 1/ε∞ of exact exchange (DD-r²SCAN), the middle-range hybrid HISS and plain r²SCAN. Each has its own band edges and its own curves, along the line between the two charges' minima. A small v is a vacancy. These missed their lab check: half of 16 in HSE06 were 0.12 to 2.3 eV where the measured activation energy is under 0.09, so a high one doesn't show that the real capture is slow."], "members": [{"member": "v_La", "note": "-2 is never the stable charge. Its own record has further notes. HSE06's, DD-r²SCAN's, HISS's and r²SCAN's rest on an extended curve.", "DD-r²SCAN": 0.01, "HISS": 0.07, "r²SCAN": 0.02}, {"member": "C_La", "note": "-1 is never the stable charge. -2 is never the stable charge. Its own record has further notes. In C_La(-1), C has left its site. In C_La(-2), C has left its site. HSE06's, HISS's and r²SCAN's rest on an extended curve.", "DD-r²SCAN": 0.0}, {"member": "Ti_La", "note": "Its own record has further notes. r²SCAN's rests on an extended curve.", "HSE06": 0.09, "DD-r²SCAN": 0.02, "HISS": 0.07}, {"member": "Fe_La", "note": "Its own record has further notes. In Fe_La(-2), Fe has left its site. HSE06's, DD-r²SCAN's, HISS's and r²SCAN's rest on an extended curve."}, {"member": "Cu_La", "note": "Its own record has further notes. In Cu_La(-1), Cu has left its site. In Cu_La(-2), Cu has left its site.", "HISS": 0.09}, {"member": "Zn_La", "note": "-2 is never the stable charge. Its own record has further notes. HSE06's, DD-r²SCAN's, HISS's and r²SCAN's rest on an extended curve."}, {"member": "Ge_La", "note": "-2 is never the stable charge. Its own record has further notes. HSE06's, DD-r²SCAN's and r²SCAN's rest on an extended curve."}, {"member": "Sn_La", "note": "-2 is never the stable charge. Its own record has further notes. HSE06's, DD-r²SCAN's and HISS's rest on an extended curve."}, {"member": "Bi_La", "note": "-1 is never the stable charge. Its own record has further notes. Its -2 is a form that was reached from a neighbouring charge, 0.27 eV (5% of the gap) under the search's, and other members may have such a form uncounted.", "DD-r²SCAN": 0.08, "r²SCAN": 0.0}]}, {"quantity": "the classical barrier to capturing a hole, in eV, where the level is in the gap and the curves give one under 2.5", "methods_and_checks": ["DFT, in supercells of 120 to 224 sites, with the screened hybrid HSE06, r²SCAN with 1/ε∞ of exact exchange (DD-r²SCAN), the middle-range hybrid HISS and plain r²SCAN. Each has its own band edges and its own curves, along the line between the two charges' minima. A small v is a vacancy. These missed their lab check: half of 16 in HSE06 were 0.12 to 2.3 eV where the measured activation energy is under 0.09, so a high one doesn't show that the real capture is slow."], "members": [{"member": "v_La", "note": "-2 is never the stable charge. Its own record has further notes. r²SCAN's rests on an extended curve.", "HSE06": 0.09, "HISS": 0.06}, {"member": "C_La", "note": "-1 is never the stable charge. -2 is never the stable charge. Its own record has further notes. In C_La(-1), C has left its site. In C_La(-2), C has left its site."}, {"member": "Ti_La", "note": "Its own record has further notes. HSE06's is over 2.5."}, {"member": "Fe_La", "note": "Its own record has further notes. In Fe_La(-2), Fe has left its site. HSE06's is not found, as too few points count. r²SCAN's rests on an extended curve."}, {"member": "Cu_La", "note": "Its own record has further notes. In Cu_La(-1), Cu has left its site. In Cu_La(-2), Cu has left its site. r²SCAN's rests on an extended curve.", "r²SCAN": 0.08}, {"member": "Zn_La", "note": "-2 is never the stable charge. Its own record has further notes. HSE06's is over 2.5."}, {"member": "Ge_La", "note": "-2 is never the stable charge. Its own record has further notes. HSE06's is over 2.5."}, {"member": "Sn_La", "note": "-2 is never the stable charge. Its own record has further notes. HSE06's is over 2.5."}, {"member": "Bi_La", "note": "-1 is never the stable charge. Its own record has further notes. Its -2 is a form that was reached from a neighbouring charge, 0.27 eV (5% of the gap) under the search's, and other members may have such a form uncounted."}]}]}